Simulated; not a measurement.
{"formula": "La8AsP3Te4", "space_group": "R-3m", "property": "orbital make-up of the electronic states", "method": {"name": "r²SCAN+rVV10, with Löwdin's projections of the states", "program": "our DFT code", "known_error": "In our tests on 61 crystals, our DFT code and VASP agreed within 0.05 eV on a centre and 1 point on a share nine times in ten, but another choice of orbitals often changes a share by 10 to 60% of itself, and typically moves a centre by 0.1 eV, or by 0.3 for an early metal's d and 0.7 for a metal's p."}, "notes": ["Our DFT code projects the states on free atoms' orbitals, made orthogonal by Löwdin's method, and our own script averages over energy, so counts and shares are approximate.", "A shell's centre is the mean energy of the middle 80% of its filled states, over all its element's atoms, and its marks are the means around their 10% and 90% points. Its count includes its share of the bonds, so a formally empty shell has one too.", "Energies are from the Fermi level, and states are counted down to −12 eV, or −17 for La 5d, As 4s, As 4p, P 3p, Te 5s and Te 5p. A shell may have gaps between its marks, so its centre is a mean and needn't be a level. Weight in a distant band can pull a mark far out, and the centre too.", "Densities of states are of both spins, and are converged to about 5%, except beside narrow peaks and in dips. Those at the Fermi level are averaged over about 0.1 eV, so beside a steep edge they take in its tail.", "The rest of the states lies in shells that aren't named, such as most elements' outer s, or in no orbital, as between the atoms. Most metals' empty p shells aren't projected on, so their neighbours' counts and shares take in part of that weight.", "The d shell of La is wide enough to take in part of the neighbours' states, so its weight in the filled states and at the Fermi level can be too high.", "The f shell of La is empty in the free atom, so its count is mixed in from other states, and its weight in the filled states and at the Fermi level depends much on the projection.", "These states are calculated without spin–orbit coupling, which would split Te 5p."], "structure": {"cell": {"a": 8.748, "c": 22.27}, "sites": [["La", "6c", 0, 0, 0.261], ["La", "18h", 0.1647, 0.8353, 0.5936], ["As", "3a", 0, 0, 0], ["P", "9e", 0.5, 0, 0], ["Te", "3b", 0, 0, 0.5], ["Te", "9d", 0.5, 0, 0.5]], "relaxed_in": "r²SCAN+rVV10", "starting_structure": "a calculated one from the Alexandria database"}, "values": {"filled_shells": {"La 5d": {"electrons_per_atom": 2.0, "centre_eV": null, "lower_mark_eV": null, "upper_mark_eV": -0.3}, "La 4f": {"electrons_per_atom": 0.2, "centre_eV": -2.28, "lower_mark_eV": -5.2, "upper_mark_eV": -0.2}, "As 4s": {"electrons_per_atom": 1.5, "centre_eV": -10.52, "lower_mark_eV": -10.6, "upper_mark_eV": -10.4}, "As 4p": {"electrons_per_atom": 3.7, "centre_eV": -2.54, "lower_mark_eV": -3.5, "upper_mark_eV": -2.1}, "P 3p": {"electrons_per_atom": 3.8, "centre_eV": -2.62, "lower_mark_eV": -3.5, "upper_mark_eV": -2.2}, "Te 5s": {"electrons_per_atom": 1.6, "centre_eV": -11.81, "lower_mark_eV": -12.0, "upper_mark_eV": -11.5}, "Te 5p": {"electrons_per_atom": 4.4, "centre_eV": -3.51, "lower_mark_eV": -4.4, "upper_mark_eV": -2.4}}, "states_at_the_fermi_level_per_eV_per_atom": 0.44, "mean_states_per_eV_per_atom_in_ranges_from_the_fermi_level": {"−1.5 to 0 eV": 0.17, "−0.3 to 0 eV": 0.42, "0 to 0.3 eV": 0.39, "0 to 1.5 eV": 0.75}, "shares_at_the_fermi_level_percent": {"La 5d": 77, "La 4f": 11, "Te 5p": 4, "P 3p": 2, "As 4p": 1, "the rest": 4}, "states_at_the_fermi_level_per_eV_per_atom_of_its_element": {"La 5d": 0.68, "La 4f": 0.092, "As 4s": 0.002, "As 4p": 0.065, "P 3p": 0.056, "Te 5s": 0.002, "Te 5p": 0.075}}, "ground_state": {"method": "r²SCAN+rVV10", "program": "our DFT code", "energy_above_hull_meV_per_atom": 1, "magnetic_order": "none"}, "notes_on_the_results": {"notes": ["Part of La 5d lies far down, among the s bands, which pull its lower mark down to −8.3 eV, and can pull its centre too, which comes out at −2.96 eV, so neither is given as a value.", "Within 1.5 eV of the Fermi level the density of states, per eV and atom and averaged over about 0.1 eV, is highest (1.70) at the upper end of that range. Unaveraged, it is under 0.002, as in a gap or a very light band, from about −1.65 to −1.10 eV."]}, "run_times": {"this_property": ["Our DFT code, r²SCAN+rVV10 single point with density of states (16 atoms, 5×5×5 k-mesh, 9×9×9 k-mesh for the density of states): 64 s on 16 vCPUs (AMD EPYC)."]}}